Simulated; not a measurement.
{"formula": "CdSc2S4", "space_group": "Fd-3m", "property": "the gap in a hybrid made for molecules, with unscreened exchange at long range", "method": {"name": "a long-range corrected hybrid, starting from the crystal as relaxed in r²SCAN", "program": "dft", "settings": {"hybrid": "CAM-B3LYP"}, "run_in": "CAM-B3LYP", "as_run": ["The DFT code calculated the crystal as relaxed in r²SCAN, with no atom moved, in CAM-B3LYP, which has 19% exact exchange at short range and 65% at long range, with parameters fitted to molecules."], "in_general": "CAM-B3LYP (Yanai et al., 2004) and LC-ωPBE (Vydrov and Scuseria, 2006) lack a crystal's screening. Spin–orbit coupling and zero-point motion are left out. Allowing for those, in our tests CAM-B3LYP's gaps were 1 to 3 eV too wide in semiconductors and main-group oxides, and LC-ωPBE's 4 to 5, reaching 5 and 7 with partly filled d shells. CAM-B3LYP was within about 1 eV in alkali halides and alkaline-earth fluorides. The DFT code gives the levels and the moments. Our own scripts find the band edges, taking levels between the k-mesh's points from a like hybrid of shorter range."}, "notes": ["The DFT code calculated the crystal as relaxed in r²SCAN, with no atom moved, in CAM-B3LYP, which has 19% exact exchange at short range and 65% at long range, with parameters fitted to molecules."], "values": {"band_gap_by_CAM-B3LYP_in_eV": 4.68}, "structure": {"origin_choice": 2, "cell": {"a": 10.774}, "sites": [["Cd", "8a", 0.125, 0.125, 0.125], ["Sc", "16d", 0.5, 0.5, 0.5], ["S", "32e", 0.2603, 0.2603, 0.2603]], "relaxed_in": "r²SCAN", "starting_structure": "a calculated one from the Materials Project"}, "notes_on_the_results": {"notes": ["Band gap (CAM-B3LYP): 4.68 eV, direct, at Γ. r²SCAN's own gap is 1.36 eV, and direct."]}, "run_times": {"this_calculation": ["CAM-B3LYP single point (14 atoms, 4×4×4 k-mesh): 52 s on 16 vCPUs (AMD EPYC)."]}}